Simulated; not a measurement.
{"formula": "Cu2MnTe2", "space_group": "F-43m", "property": "lattice thermal conductivity", "of": {"temperature_K": 600}, "method": {"name": "the phonons' Boltzmann equation with three-phonon, four-phonon and isotope scattering but none by spins, and wave-like tunnelling between branches, on forces from r²SCAN", "program": "The DFT code, phono3py 4.13 and FourPhonon 1.3, with our own scripts for the force constants", "known_error": "In our tests near 300 K, some in PBEsol, crystals that were too anharmonic for this method or had imaginary modes came out at 0.3 to 4 times the measured value."}, "notes": ["The crystal is taken as perfectly ordered, and any mixing of its elements on one kind of site, as in a solid solution, would usually lower the conductivity, and greatly if their masses differ widely.", "An element's sites are numbered in the order in which the structure lists them.", "Wavevectors q are in the reciprocal axes of the conventional cell.", "The values leave out spin–orbit coupling.", "The remaining notes are on the crystal's structure and ground state.", "With spin–orbit coupling a gap in r²SCAN is usually too narrow, so it needn't be nearer the real one than the gap without.", "r²SCAN can choose the wrong magnetic order, or give one to a crystal that really has none."], "caution": "Some of these results are doubtful; see the notes after them.", "values": {"conductivity_W_per_m_K": null}, "structure": {"cell": {"a": 12.035}, "sites": [["Cu", "4a", 0, 0, 0], ["Cu", "4c", 0.25, 0.25, 0.25], ["Cu", "24f", 0.2484, 0, 0], ["Mn", "16e", 0.6259, 0.6259, 0.6259], ["Te", "16e", 0.3729, 0.3729, 0.3729], ["Te", "16e", 0.8711, 0.8711, 0.8711]], "relaxed_in": "r²SCAN", "starting_structure": "a calculated one from the Materials Project"}, "ground_state": {"method": "r²SCAN", "program": "dft", "energy_above_hull_meV_per_atom": 39, "magnetic_order": "antiferromagnetic"}, "notes_on_the_results": {"notes": ["The conductivity isn't settled, since in displacements as large as thermal motion's at 600 K the cubic forces are 34.7% of the harmonic ones, and we trust force constants of the lattice at rest only up to 30%. The fitted force constants give no imaginary phonon.", "Its phonons' widths are on average 33.6% of their frequencies, counting none as over 100%, where we trust this perturbation theory only up to 8%. Without four-phonon scattering, whose calculated rates are unsure once they are so high, the mean width would be 19.4%. The solution itself came to 0.36 W/(m K), as a mean over directions. That and the figures below may be far off, and count as no values. In our tests, crystals that were too anharmonic mostly came out at 0.4 to 0.9 times their measured conductivities, but CuI at 4 times. The force constants were fitted to the forces in 26 randomly displaced supercells, with Born charges found by perturbation theory with PBEsol+U, on the crystal as relaxed in that, with a U of 3.9 eV on Mn.", "The forces are those of the antiferromagnetic state that was calculated, at 0 K. Its spins then have less symmetry than the crystal, so the fit averages the force constants over their domains, and misses the harmonic forces by 2.3%. Heat that the spins carry is left out, and so is their scattering of phonons. That scattering would lower the lattice's part, above all where the spins are disordered. In our test at 300 K, MnF₂, MnO and MnTe, and NiO and Fe₂O₃ with a U, came out at 0.7 to 1.4 times their measured conductivities, but Cr₂O₃ at 3.4 times.", "The heat capacity is 1.89 MJ/(m³ K). In displacements as large as classical thermal motion's, the cubic forces are 35% of the harmonic ones. The strongest bonds set that figure, which says little of a loosely held atom. Over all the modes, most of which carry little heat, the phonons' widths are on average 33.6% of their frequencies, and would be 19.4% without four-phonon scattering. Four-phonon collisions make 45% of the scattering of those that carry the heat.", "Half of the heat is carried by phonons below 48 cm⁻¹, and nine tenths below 79, in a spectrum that reaches 199. Half is carried by free paths of over 1.3 nm, in modes that hold 0.94% of the heat capacity. Half is carried by phonons that are faster than 1.5 km/s, and half by those that live longer than 0.58 ps. These medians follow whichever modes still carry the heat, so more scattering can raise them.", "By frequency, in steps of 20 cm⁻¹ from zero, the shares of the heat are 15, 29, 22, 24, 3, 1 and 3%, with 3% above 140. By branch, counted from the lowest at each wavevector, the first 6 carry 15, 12, 15, 1, 2 and 3%, and the other 54 together 52%.", "These are the 8 modes with the largest shares of the heat on this mesh of 343 wavevectors, each with its number of equivalent wavevectors, its frequency, speed and lifetime, and their joint share: branch 3 at q = (1/7, 1/7, 1/7), ×8, 28 cm⁻¹, 3.6 km/s, 2.1 ps, 13.7%; branch 1 at q = (3/7, 1/7, 1/7), ×24, 22 cm⁻¹, 1.9 km/s, 1.2 ps, 4.5%; branch 12 at q = (3/7, 3/7, 1/7), ×24, 65 cm⁻¹, 2.7 km/s, 0.61 ps, 4.1%; branch 9 at q = (3/7, 1/7, 1/7), ×24, 51 cm⁻¹, 2.6 km/s, 0.54 ps, 3.9%; branch 1 at q = (1/7, 1/7, 1/7), ×8, 11 cm⁻¹, 1.5 km/s, 3.5 ps, 3.9%; branch 2 at q = (1/7, 1/7, 1/7), ×8, 11 cm⁻¹, 1.5 km/s, 3.5 ps, 3.9%; branch 12 at q = (4/7, 2/7, 0), ×24, 63 cm⁻¹, 2.6 km/s, 0.58 ps, 3.7%; branch 1 at q = (2/7, 0, 0), ×6, 18 cm⁻¹, 2.1 km/s, 1.8 ps, 2.7%. The modes nearest Γ also stand for the longer waves that the mesh misses, so their shares, and those of the lowest frequencies, depend on the mesh. The four-phonon rates are sampled at random, so the lifetime and share of a mode that is scattered mostly that way can be far off.", "It would be 31% higher without four-phonon scattering, the same with one isotope of each element, and the same by relaxation times. Tunnelling between modes gives 77% of it, or 0.28 W/(m K), which is left out of the shares of the heat above. Our own correction for the longest sound waves, which phono3py's mesh samples poorly, gives 3% of the conductivity. In grains of 100 nm, whose walls scatter every phonon, it is 0.36 W/(m K), or 100% as much. That includes 0.28 W/(m K) of tunnelling, which was calculated again with the walls' scattering added to the modes' widths. Of the heat in those grains, tunnelling aside, half is carried below 49 cm⁻¹ and nine tenths below 80, and the lowest three branches carry 41%. Tunnelling isn't calculated again for the mean values without four-phonon scattering and with one isotope of each element, but is held at 0.28 W/(m K).", "By the fitted force constants, the lowest optical mode at Γ is 31 cm⁻¹, with 43% of its kinetic energy on Te (25% on Te2 and 18% on Te1), 41% on Cu (41% on Cu3) and 16% on Mn; and the lowest mode of the waves that double the cell, at L, is 26 cm⁻¹, moving the atoms mostly across the wavevector, with 48% of its kinetic energy on Te (39% on Te2) and 42% on Cu (26% on Cu1 and 15% on Cu3). Under 40 cm⁻¹ the fit can be off by tens of cm⁻¹, and can hide a weak instability. A mode can be low because its atoms are heavy, so these shares needn't show which atom is held most loosely.", "At 600 K its phonons are strongly damped. Heat then also shifts their frequencies, which is left out, and can change the value by a third or more.", "A separate calculation of its harmonic spectrum, by frozen waves, found no imaginary mode at its own wavevectors.", "The remaining notes are on the crystal's structure and ground state.", "In its magnetic order, a distortion strains the crystal by up to 0.3% and shifts atoms by up to 0.01 Å, which is averaged out in the structure that is given.", "The ground state's band edges weren't searched for again with spin–orbit coupling, so its gap with that may be too wide.", "Without a U, the gap in r²SCAN of a compound with moments on an open d shell can be several times too narrow."]}, "run_times": {"this_property": ["Drawing of randomly displaced supercells: 3 s on 4 vCPUs (AMD EPYC).", "r²SCAN single point, 30 runs (spin-polarised): from 1.8 min (160 atoms, 2 k-points) to 8.4 min (200 atoms, 2×2×2 k-mesh) on 16 vCPUs, summing to 83 min.", "PBEsol+U single point (40 atoms, 16 k-points, spin-polarised): 76 s on 4 vCPUs (AMD EPYC).", "PBEsol+U single point, 2 runs (40 atoms, spin-polarised): 79 s (60 k-points) and 82 s (64 k-points) on 16 vCPUs (AMD EPYC).", "PBEsol+U relaxation (40 atoms, 32 k-points, spin-polarised, 4 steps): 78 s on 16 vCPUs (AMD EPYC).", "PBEsol+U single point with band energies, 2 runs (40 atoms, 60 k-points, spin-polarised): 79 s (bands at 4 k-points) and 3.6 min (bands at 58 k-points) on 16 vCPUs (AMD EPYC).", "PBEsol+U DFPT permittivity and Born charges with their ground state (40 atoms, 60 k-points, spin-polarised): 3.4 h on 32 vCPUs (Intel Xeon).", "phono3py and FourPhonon, phonon Boltzmann transport with three-phonon scattering and randomly sampled four-phonon processes, after a fit of force constants to given forces (20 atoms, 343 three-phonon q-points): 65 s on 16 vCPUs (AMD EPYC).", "Together these used 132 vCPU-hours."]}}